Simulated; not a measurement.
{"formula": "Mo2Rh4Pt3", "space_group": "C2/m", "property": "plasma frequency and Fermi velocity", "method": {"name": "r²SCAN", "program": "The DFT code and BoltzTraP2 26.3.1", "known_error": "In our tests on 28 metals, its plasma frequencies missed the measured ones by 13% in the median and were mostly too high, most of all in the magnets Fe and FeSn, at 1.7 and 2.6 times the measured."}, "notes": ["BoltzTraP2 interpolated the bands from 10432 irreducible k-points. The sums over the Fermi surface are at 300 K, without spin–orbit coupling. The plasma frequency is Drude's, unscreened. All electrons are taken to have one mean free path λ, which isn't calculated. Correlations that make electrons heavier are left out."], "structure": {"cell": {"a": 11.66, "b": 3.886, "c": 6.109, "beta": 108.43}, "sites": [["Mo", "4i", 0.3337, 0, 0.9957], ["Rh", "4i", 0.2185, 0, 0.3161], ["Rh", "4i", 0.4431, 0, 0.6749], ["Pt", "2a", 0, 0, 0], ["Pt", "4i", 0.1148, 0, 0.6688]], "relaxed_in": "r²SCAN", "starting_structure": "a calculated one from the Alexandria database"}, "values": {"plasma_frequency_eV": 4.26, "rms_fermi_velocity_1e5_m_per_s": 3.17, "resistivity_times_mean_free_path_1e-16_ohm_m2": 9.72, "lowest_plasma_frequency_eV": 3.37, "highest_plasma_frequency_eV": 4.94, "resistivity_times_mean_free_path_along_best_axis_1e-16_ohm_m2": 7.44, "resistivity_times_mean_free_path_along_worst_axis_1e-16_ohm_m2": 14.7}, "ground_state": {"method": "r²SCAN", "program": "dft", "energy_above_hull_meV_per_atom": 63, "magnetic_order": "none"}, "notes_on_the_results": {"notes": ["The plasma frequency is 4.94 eV along b, 4.33 at 14° from the normal to the bc plane and 3.37 at 14° from c, with a root mean square of 4.26. On their own k-mesh, these sums have 1.01 states per eV and atom at the Fermi level.", "The resistivity times λ is 7.44 × 10⁻¹⁶ Ω m² along b, 9.43 at 9° from the normal to the bc plane and 14.7 at 9° from c, with a harmonic mean of 9.72."]}, "run_times": {"this_property": ["r²SCAN single point with band energies, 19 runs (9 atoms, 360 k-points): from 9 s (bands at 164 k-points) to 70 s (bands at 1,117 k-points) on 16 vCPUs, summing to 8.6 min.", "BoltzTraP2, band interpolation and Boltzmann transport, 3 runs (9 atoms, 8 bands): from 4 s (164 irreducible k-points) to 10 s (1,171 irreducible k-points) on 4 vCPUs (Intel Xeon), summing to 18 s.", "BoltzTraP2, band interpolation and Boltzmann transport, 2 runs (9 atoms, 8 bands): 30 s (3,350 irreducible k-points) and 4.5 min (10,432 irreducible k-points) on 32 vCPUs.", "Together these used 5.0 vCPU-hours."]}}